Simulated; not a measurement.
{"formula": "Li2CeP2", "space_group": "P-3m1", "property": "large polarons", "method": {"name": "r²SCAN, by Fröhlich's model and Feynman's solution of it, from the band masses, the Born charges and the vibrations at Γ", "program": "dft", "known_error": "In our tests on six simple semiconductors and halides, the electrons' coupling lay within 20% of the value that follows from measurements in five (listed by Devreese, arXiv:cond-mat/0004497) and was half of it in CuCl (whose measured phonon we took from memory), and holes, edges of d or f bands and compounds of Pb, Bi or Po weren't tested."}, "notes": ["A semilocal functional puts the empty 4f levels of Ce too low, which tends to make the screening too strong. An electron in those levels may really stay on one atom, which the model leaves out.", "Masses are in electron masses, at the polar phonons' energy from each band edge, and α is the Fröhlich coupling. The model leaves out short-range forces, which can trap a carrier whatever its α.", "Here k is in the reciprocal vectors of the cell that is given.", "The remaining notes are on the crystal's structure and ground state.", "r²SCAN leaves the 4f electron of trivalent Ce at the Fermi level, which can make an insulator a metal. A partly filled 4f shell has several states in r²SCAN, and a calculation can end in one that is up to 0.1 eV per atom above the lowest."], "caution": "Some of these results are doubtful; see the notes after them.", "structure": {"cell": {"a": 4.152, "c": 6.656}, "sites": [["Li", "2d", "1/3", "2/3", 0.3787], ["Ce", "1a", 0, 0, 0], ["P", "2d", "1/3", "2/3", 0.7687]], "relaxed_in": "r²SCAN", "starting_structure": "a calculated one from the Materials Project"}, "values": {"electron_frohlich_coupling": 3.14, "electron_polaron_binding_meV": null, "electron_polaron_mass_m_e": null, "hole_frohlich_coupling": null, "hole_polaron_binding_meV": null, "hole_polaron_mass_m_e": null, "mean_longitudinal_polar_phonon_meV": 39}, "ground_state": {"method": "r²SCAN", "program": "dft", "energy_above_hull_meV_per_atom": 10, "magnetic_order": "none"}, "notes_on_the_results": {"notes": ["ε∞ is 12.22 and ε₀ is 22.3, and 1/ε∞ − 1/ε₀, as a mean over directions, is 0.0371. The longitudinal polar modes that screen most lie between 26 and 50 meV.", "Electrons, at A: the conductivity mass is 19, and α uses ⟨√m⟩² = 20. Summed over the polar modes, α is 3.14, and with a mean phonon of 39 meV the length √(ħ/2mω) is 2.2 Å. The polaron is bound by 127 meV, and its mass is 37. The polaron's binding and mass count as no value, and α is rough, since the length is too short for a model that treats the crystal as a continuum.", "Holes, at Γ: the conductivity mass is 1.4, and α uses ⟨√m⟩² = 1.4, over 2 bands. Summed over the polar modes, α is 0.82, and with a mean phonon of 39 meV the length √(ħ/2mω) is 8.4 Å. The polaron is bound by 32.7 meV, and its mass is 1.6. By direction and band, the masses run from about 0.45 to 4.8 or more, so one mass stands for them only roughly. None of these numbers for the holes counts as a value, since in r²SCAN another valley at a point near k = (0.12, 0.11, 0.01), or a flat stretch of the band, lies within 0.05 eV of their edge, and the model leaves that out.", "With so narrow a calculated gap, ε∞ and a light band's mass can be far off, and the polarons' values with them.", "The remaining notes are on the crystal's structure and ground state.", "At its size, the gap in r²SCAN is typically 20 to 40% too narrow, by our tests, and can be under half the real one.", "Its Ce comes out tetravalent, with no moment, which is doubtful in a compound without N, O, F or Cl: in our tests Ce was trivalent in all 30 such compounds that had a gap and a measured structure, though most of their formulas ask for that. So the real crystal, if it exists, may have moments on Ce, and then a narrower gap or none, whatever the method's usual error."]}, "run_times": {"this_property": ["r²SCAN DFPT Γ-point phonons, permittivity and Born charges with their ground state (5 atoms, 288 k-points, 288-point k-mesh for the field's response in a reduced basis, 1,920-point k-mesh for the sum of the electric susceptibility): 76 s on 16 vCPUs (AMD EPYC).", "r²SCAN single point with band energies, 5 runs (5 atoms, 288 k-points): from 5 s (bands at 43 k-points) to 16 s (bands at 56 k-points) on 4 vCPUs, summing to 53 s.", "Together these used 24 vCPU-minutes."]}}